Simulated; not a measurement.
{"formula": "CaSnIrO6", "space_group": "P-31c", "property": "electric field gradients and quadrupole couplings", "method": {"name": "r²SCAN", "program": "dft", "known_error": "These runs use the DFT code's usual PAW data, as the ground state did."}, "notes": ["The gradients are for atoms at rest. Vzz is the tensor's principal value of largest size. A coupling is the size of eQVzz/h, for the isotope's tabulated quadrupole moment Q (Stone, IAEA, INDC(NDS)-0833, 2021).", "Spin–orbit coupling is left out, which can move the gradients at and beside Sn and Ir. In our tests it moved some heavy elements' by next to nothing, and Bi's in Bi₂Se₃ by over half.", "The gradient at Ir depends on how its open d shell is filled, which spin–orbit coupling, left out here, can change. In our tests on four salts of Fe with nearly degenerate d orbitals, the splittings were mostly 1.6 to 3 times too large.", "The remaining notes are on the crystal's structure and ground state.", "The magnetic orders were compared without spin–orbit coupling, which is strong on Ir, and can change which is lowest.", "r²SCAN can choose the wrong magnetic order, or give one to a crystal that really has none."], "caution": "The crystal's structure or ground state is in some doubt; see the notes after the results.", "structure": {"cell": {"a": 5.291, "c": 9.866}, "sites": [["Ca", "2b", 0, 0, 0], ["Sn", "2c", "1/3", "2/3", 0.25], ["Ir", "2d", "2/3", "1/3", 0.25], ["O", "12i", 0.0196, 0.3752, 0.6412]], "relaxed_in": "r²SCAN", "starting_structure": "a calculated one from the Alexandria database"}, "values": {"sites": {"Ca": {"Vzz_1e21_V_per_m2": -0.44, "asymmetry": 0.26, "isotope": "43Ca", "quadrupole_coupling_size_MHz": 0.43, "highest_NQR_line_MHz": 0.091}, "Sn": {"Vzz_1e21_V_per_m2": 6.79, "asymmetry": 0.04}, "Ir": {"Vzz_1e21_V_per_m2": 3.02, "asymmetry": 0.28, "Vzz_axis": "along c", "isotope": "191Ir", "quadrupole_coupling_size_MHz": 59.6, "highest_NQR_line_MHz": 30.2}, "O": {"Vzz_1e21_V_per_m2": 6.82, "asymmetry": 0.56, "isotope": "17O", "quadrupole_coupling_size_MHz": 4.22, "highest_NQR_line_MHz": 1.2}}}, "ground_state": {"method": "r²SCAN", "program": "dft", "energy_above_hull_meV_per_atom": 42, "magnetic_order": "antiferromagnetic", "kind_of_order_is_decided_in_this_method": null}, "notes_on_the_results": {"notes": ["By Löwdin's projections in the DFT code, Ir's d orbitals hold 6.53 electrons, and dxy + dx²−y² − (dxz + dyz)/2 − dz² is −0.03, with z along the axis of Vzz. These counts move charge from anions to cations, so they compare only between sites with like neighbours, and to about 0.03 electron. A positive imbalance makes Vzz more positive, but uneven p orbitals, which aren't counted, often outweigh it.", "The gradient at Ir is less sure than the known error says.", "The gradients are those of the magnetic state, whose order, uneven filling of the orbitals or slight distortion can give a site a gradient or an asymmetry that the structure's symmetry forbids. Where it makes a site's atoms differ, the largest is given. Vzz runs from +6.56 to +6.82 at O. An NQR line leaves out the hyperfine field of that order, which would split it.", "The remaining notes are on the crystal's structure and ground state.", "The magnetic order is undecided, since the states that were compared may fill their orbitals differently.", "Without a U, the gap in r²SCAN of a compound with moments on an open d shell can be several times too narrow.", "We don't give a verdict on whether the magnetic order is decided, which is in doubt."]}, "run_times": {"this_property": ["r²SCAN single point with electric field gradients (36 atoms, 90 k-points, spin-polarised): 30 s on 16 vCPUs (Intel Xeon).", "r²SCAN single point (36 atoms, 90 k-points, spin-polarised): 49 s on 16 vCPUs (AMD EPYC).", "Together these used 21 vCPU-minutes."]}}